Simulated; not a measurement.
{"title": "The binding of Si–B pairs in Cu", "host": {"structure": "face-centred cubic", "space_group": "Fm-3m (225)", "sites_in_the_supercell": 108, "its_shortest_side_Å": 10.7}, "method": "Plane-wave PAW DFT in VASP 6.6.1, at 0 K and with no zero-point energy, in one periodic supercell of the ideal crystal. The learned potential PET-MAD proposed starts, and r²SCAN relaxed them. PBEsol and RPBE are single points on those structures, scaled to each one's own volume, and might themselves prefer others. All three share r²SCAN's corrections for a denser k-mesh and for elastic images. Relaxations were at a fixed lattice, at 420 eV on a 2×2×2 shifted mesh. The pairs' began shaken, and any symmetry that they nearly ended with was then made exact. The guests' values are from final single points at 500 eV, on a 4×4×4 shifted mesh, with Gaussian smearing of 0.2 eV extrapolated to none. The denser mesh is 6×6×6 shifted, with r²SCAN's density held, so VASP warns of its stress and forces, which aren't used. The potential relaxed 33 placings of the pair, and r²SCAN 3 of those: the nearest few, and the potential's lowest. So a lower form, or a bound one further apart, can have been missed. Sites are compared without the correction for images, with a replaced atom going to the bulk. No run with a guest had spin.", "definitions": "A binding energy is the total energy of the two lone guests' cells, less that of the pair's cell and the perfect one, so it's positive where they attract. It's corrected for each cell's elastic energy with its periodic images, by point dipoles in an anisotropic continuum, from r²SCAN's stresses and stiffness in all three methods. Each guest is on the site that r²SCAN found lowest for it alone, of those listed as tried, and may shift in a pair. Only the lowest place of each sort is given, and another, such as a second kind of void, can lie within 0.03 eV. The host lacks only the atoms that the guests replace. No further vacancy, antisite or third guest takes part, and nothing precipitates, though any of those may lie far lower. Spins are collinear, with no spin–orbit coupling. A relaxation volume is that by which the free crystal would swell, and a moment is that in the atom's own sphere. A guest's neighbours are the host's atoms up to 0.35 Å beyond its nearest. A lone guest's offset of under 0.1 Å from its site may only be left from a shaken start.", "lab_check": "Pairs of a substitutional and an interstitial guest missed our mark against measurements. For O with Ti, V and Ta in Nb, r²SCAN binds too weakly by 0.19, 0.14 and 0.24 eV (27, 25 and 80%), so its mean error is 37% of their mean binding, where the mark was 30%. The signs and the order are right. Those measurements (Lauf and Altstetter, Acta Metall. 27, 1979) rest on a model of trapping in alloys of a few per cent. No other host, and no interstitial but O, was checked.", "known_errors": "The cell's size is probably the largest error. Going from 108 to 256 atoms moved r²SCAN's binding energy of the closest pair by 0.004 eV (2%) for Al–Al in Cu and 0.005 (10%) for Cu–Cu in Al, but by 0.08 (48%) for Ti–O in Al, whose greatest fell by 0.06 (60%). So one of under about 0.1 eV may be the cell's, even where the methods agree. Relaxing at the coarser settings can leave 0.02 eV, which is 20% of a weak binding of 0.1 eV. In five cases, denser meshes moved r²SCAN's by up to 0.024 eV (at most 14% of a case's largest), and the other two methods', with the shared correction, by up to 0.04 (at most 42%). In two, a higher cutoff with harder datasets moved them by up to 0.008 eV (5%). Those tests moved a lone guest's relaxation volume by up to 1.3 Å³ (20%). A harder search with the same potential, from another seed, found no lower pair in 6 of 6 cases. All these tests were in Al or Cu, but for one of the self-consistent mesh in Mo. Halving the smearing moves a binding energy by 0.005 eV on average (5% of a weak one), and by up to 0.025. No second code has repeated these values.", "host's_volume_per_atom_Å³": {"r²SCAN": 11.39, "PBEsol": 11.31, "RPBE": 12.41}, "lone_guests_in_r²SCAN": {"Si": {"site": "in place of Cu", "neighbours_Å": "12 Cu at 2.52", "off_its_site_Å": 0.0, "Bader_charge": 0.11, "principal_elastic_dipoles_eV": [0.8, 0.8, 0.8]}, "B": {"site": "between the sites", "other_sites_tried_eV_above_it": {"in place of Cu": 0.07}, "neighbours_Å": "6 Cu at 1.94", "Bader_charge": -0.25, "relaxation_volume_Å³": 10.2, "principal_elastic_dipoles_eV": [10.4, 10.4, 10.4]}}, "pairs": [{"distance_Å": 1.97, "binding_energy_eV": {"r²SCAN": -0.121, "PBEsol": -0.129, "RPBE": 0.023}, "of_which_the_corrections_eV": {"for_images": 0.008, "to_the_densest_mesh": 0.055}, "r²SCAN": {"shared_neighbours": 0, "change_in_relaxation_volume_Å³": 0.8, "host's_largest_move_Å": 0.18, "Si": {"neighbours_Å": "4 Cu at 2.35, 4 Cu at 2.53", "off_its_site_Å": 0.38, "Bader_charge": 0.64}, "B": {"neighbours_Å": "4 Cu at 1.97, 1 Cu at 2.02", "Bader_charge": -0.78}}}, {"distance_Å": 3.31, "binding_energy_eV": {"r²SCAN": -0.108, "PBEsol": -0.102, "RPBE": -0.067}, "of_which_the_corrections_eV": {"for_images": 0.003, "to_the_densest_mesh": 0.049}, "r²SCAN": {"shared_neighbours": 3, "change_in_relaxation_volume_Å³": 0.0, "host's_largest_move_Å": 0.21, "Si": {"neighbours_Å": "3 Cu at 2.48, 6 Cu at 2.53, 3 Cu at 2.56", "off_its_site_Å": 0.07, "Bader_charge": 0.11}, "B": {"neighbours_Å": "3 Cu at 1.92, 3 Cu at 1.98", "Bader_charge": -0.25}}}, {"distance_Å": 4.05, "binding_energy_eV": {"r²SCAN": 0.017, "PBEsol": 0.009, "RPBE": 0.035}, "of_which_the_corrections_eV": {"for_images": 0.001, "to_the_densest_mesh": 0.042}, "r²SCAN": {"shared_neighbours": 1, "host's_largest_move_Å": 0.17, "Si": {"neighbours_Å": "1 Cu at 2.45, 1 Cu at 2.47, 4 Cu at 2.50, 2 Cu at 2.52, 2 Cu at 2.55, 2 Cu at 2.57", "off_its_site_Å": 0.05, "Bader_charge": 0.11}, "B": {"neighbours_Å": "1 Cu at 1.93, 3 Cu at 1.94, 2 Cu at 1.95", "Bader_charge": -0.26}}}], "greatest_binding_energy_of_these_eV": {"r²SCAN": 0.017, "PBEsol": 0.009, "RPBE": 0.035}, "the_methods'_agreement": {"the_closest_form": "repels in r²SCAN and PBEsol; attracts in RPBE", "each_method's_lowest_form": "is within 0.02 eV of no binding in r²SCAN and PBEsol; attracts in RPBE", "methods_that_prefer_another_form_than_r²SCAN's_by_over_0.02_eV": "none"}, "atoms_near_r²SCAN's_lowest_pair_Å": "Si 0.00 0.00 0.00; B -3.60 0.00 -1.85; Cu -3.61 0.00 -3.78; Cu -3.61 1.94 -1.82; Cu -3.61 -1.94 -1.82; Cu -5.55 0.00 -1.83; Cu -3.63 0.00 0.11; Cu -1.65 0.00 -1.81; Cu 1.75 0.00 1.75; Cu -0.03 1.79 1.75; Cu -0.03 -1.79 1.75; Cu 1.75 1.79 -0.03; Cu 1.75 -1.79 -0.03; Cu 1.75 0.00 -1.82; Cu -1.79 0.00 1.77; Cu -1.81 1.79 -0.03; Cu -1.81 -1.79 -0.03; Cu 0.00 1.81 -1.82; Cu 0.00 -1.81 -1.82; Cu -1.81 1.80 -3.62; Cu -1.81 -1.80 -3.62; Cu -5.40 1.80 -3.62; Cu -5.40 -1.80 -3.62; Cu -5.41 1.81 -0.03; Cu -5.41 -1.81 -0.03", "doubts": ["Some of these results are doubtful; see the notes after them."], "notes_on_the_results": {"doubts": ["For the lone B, a position in place of Cu lies only 0.07 eV higher, so it may be the real one.", "At 4.05 Å, the correction to the densest mesh is over half the size of r²SCAN's binding energy, and a denser one could change it again. The methods share that correction, so their agreement doesn't test it."]}, "run_times": ["a reference's energy against its size, by r²SCAN in VASP (1 atoms): 138 s on 32 vCPUs (AMD EPYC).", "a reference's energy against its size, by PBEsol in VASP (1 atoms): 50 s on 32 vCPUs (AMD EPYC).", "a reference's energy against its size, by RPBE in VASP (1 atoms): 55 s on 32 vCPUs (AMD EPYC).", "a relaxation by r²SCAN at the quick settings, in VASP, 9 runs (108 to 109 atoms): 539 to 4,213 s each on 32 vCPUs (AMD EPYC, Intel Xeon).", "the strained host, for its stiffness, by r²SCAN in VASP, 6 runs (1 atoms): 391 to 592 s each on 32 vCPUs (AMD EPYC).", "tests of the perfect cell for a distortion and a moment, by r²SCAN in VASP (108 atoms): 4,659 s on 32 vCPUs (AMD EPYC).", "a single point by r²SCAN at the final settings, and on a denser mesh with its density held, in VASP, 7 runs (108 to 109 atoms): 1,331 to 16,500 s each on 32 vCPUs (AMD EPYC, Intel Xeon).", "a search with the learned potential PET-MAD, 6 runs: 33 to 201 s each on 8 vCPUs (AMD EPYC, Intel Xeon).", "a single point by PBEsol at the final settings, in VASP, 6 runs (108 to 109 atoms): 366 to 1,434 s each on 32 vCPUs (AMD EPYC, Intel Xeon).", "a single point by RPBE at the final settings, in VASP, 6 runs (108 to 109 atoms): 449 to 1,898 s each on 32 vCPUs (AMD EPYC, Intel Xeon)."]}